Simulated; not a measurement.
{"formula": "CaCO3", "space_group": "C2/c", "property": "elastic stiffness", "method": {"name": "r²SCAN, from the stresses under strains of about 1% with the atoms relaxed, at 0 K", "program": "dft", "known_error": "In our tests of r²SCAN on semiconductors and insulators without moments, the bulk modulus was typically 6% from the measured one (167 crystals), and the shear modulus 4%, mostly too high (57)."}, "notes": ["The constants are the independent ones, in Voigt's notation, with x along a and y in the plane of a and b.", "The first three moduli are a polycrystal's, as Hill's means of Reuss's and Voigt's bounds, and they give the sound speeds and the Debye temperature. The hydrostatic bulk modulus is a single crystal's, in the limit of zero pressure. The minimum conductivity is Cahill's estimate of what vibrations alone would carry in the same solid fully disordered, at high temperature, and isn't the crystal's.", "An elastically stable crystal can still have unstable vibrations.", "The remaining notes are on the crystal's structure and ground state.", "The gap in r²SCAN is typically 20 to 30% too narrow, by our tests."], "values": {"bulk_modulus_GPa": 71.8, "shear_modulus_GPa": 25.5, "young_modulus_GPa": 68.4, "poisson_ratio": 0.34, "elastically_stable": true, "elastic_constants_GPa": {"C11": 87.0, "C12": 47.0, "C13": 60.8, "C22": 91.6, "C23": 64.6, "C33": 168, "C44": 19.7, "C55": 33.1, "C66": 22.2, "C15": -7.4, "C25": -4.4, "C35": -6.7, "C46": 1.3}, "density_g_per_cm3": 2.66, "hydrostatic_bulk_modulus_GPa": 66.7, "bulk_modulus_bounds_GPa": [66.7, 76.8], "shear_modulus_bounds_GPa": [24.4, 26.6], "universal_anisotropy_index": 0.61, "bulk_over_shear_modulus": 2.81, "young_moduli_along_x_y_z_GPa": [56.1, 58.2, 110], "linear_compressibilities_along_x_y_z_per_TPa": [7.63, 6.59, 0.76], "longitudinal_sound_speed_km_per_s": 6.31, "transverse_sound_speed_km_per_s": 3.1, "mean_sound_speed_km_per_s": 3.48, "debye_temperature_K": 446, "minimum_lattice_thermal_conductivity_W_per_m_K": 1.3}, "measured": ["Measured on CaCO3 (calcite, R-3c): Debye temperature 498.6 K (single crystal, 298 K, from elastic constants, Hill average from single-crystal elastic constants, ultrasonic pulse).", "Measured on CaCO3 (R-3c): Debye temperature 487 K (from elastic constants).", "Measured on CaCO3 (R-3c): Debye temperature 495 K (298 K, from elastic constants, sound velocities).", "Measured on CaCO3 (calcite, R-3c): Poisson's ratio 0.316 (298 K, Hill average of single-crystal stiffnesses, ultrasonic pulse).", "Measured on CaCO3 (calcite, R-3c): Poisson's ratio 0.31.", "Measured on CaCO3 (calcite, R-3c): Poisson's ratio 0.314 (298 K, Hill average from measured single-crystal stiffnesses, ultrasonic pulse).", "Measured on CaCO3 (calcite, R-3c): Young's modulus 84.3 GPa.", "Measured on CaCO3 (R-3c): Young's modulus 88.3 GPa (polycrystal, pressed powder compact, 8 um particles, extrapolated to zero porosity, beam bending).", "Measured on CaCO3 (R-3c): Young's modulus 88.3 GPa (polycrystal, compacted powder, extrapolated to zero porosity, four-point beam bending).", "Measured on CaCO3 (calcite, R-3c): bulk modulus 73 GPa (298 K, adiabatic, polycrystalline average).", "Measured on CaCO3 (calcite, R-3c): bulk modulus 73.2 GPa.", "Measured on CaCO3 (R-3c): bulk modulus 74.7 GPa (adiabatic).", "Measured on CaCO3 (calcite, R-3c): density 2.71 g/cm³ (298 K).", "Measured on CaCO3 (phase not stated): density 2700 kg/m³ (biological mineral).", "Measured on CaCO3 (calcite, R-3c): density 2.721 g/cm³ (298 K).", "Measured on CaCO3 (calcite, R-3c): longitudinal speed of sound 6.571 km/s (298 K, Hill average of single-crystal stiffnesses, ultrasonic pulse).", "Measured on CaCO3 (calcite, R-3c): longitudinal speed of sound 6.64 km/s (isotropic average).", "Measured on CaCO3 (calcite, R-3c): longitudinal speed of sound 6.41 km/s.", "Measured on CaCO3 (calcite): shear modulus 32 GPa (298 K, average over crystal directions).", "Measured on CaCO3 (R-3c): shear modulus 32 GPa (295 K, Voigt-Reuss-Hill average of measured elastic constants).", "Measured on CaCO3 (R-3c): transverse speed of sound 3.42 km/s (298 K).", "Measured on CaCO3 (calcite, R-3c): transverse speed of sound 3.436 km/s.", "Measured on CaCO3 (calcite, R-3c): transverse speed of sound 3.27 km/s."], "structure": {"cell": {"a": 12.323, "b": 7.181, "c": 9.389, "beta": 115.38}, "sites": [["Ca", "4c", 0.25, 0.25, 0], ["Ca", "8f", 0.0745, 0.2276, 0.4989], ["C", "4e", 0, 0.549, 0.25], ["C", "8f", 0.1907, 0.1026, 0.2658], ["O", "4e", 0, 0.37, 0.25], ["O", "8f", 0.0452, 0.3643, 0.8831], ["O", "8f", 0.1003, 0.0555, 0.1386], ["O", "8f", 0.1984, 0.0601, 0.4032], ["O", "8f", 0.2237, 0.3047, 0.7437]], "relaxed_in": "r²SCAN", "starting_structure": "a calculated one from the Materials Project"}, "ground_state": {"method": "r²SCAN", "program": "dft", "energy_above_hull_meV_per_atom": 7, "magnetic_order": "none"}, "notes_on_the_results": {"notes": ["The remaining notes are on the crystal's structure and ground state.", "The crystal lies 7 meV per atom above another structure of this formula, a measured one (COD 9000965) in space group R-3c."]}, "run_times": {"this_property": ["r²SCAN relaxation in a fixed cell for the elastic constants, 9 runs (30 atoms, 48 k-points): from 10 s (3 steps) to 27 s (6 steps) on 16 vCPUs (AMD EPYC), summing to 3.0 min."]}}